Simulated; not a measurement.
{"formula": "Sr2FeO3F", "space_group": "P4/nmm", "property": "relaxed structure and formation energy", "method": {"name": "r²SCAN+U (U = 2.5 eV on Fe)", "program": "dft", "known_error": "On oxides and halides with a U in our tests, it missed measured formation enthalpies by 0.03 eV per atom and volumes by 1% on average. Its competing phases and elements may have used one too. Put on one zero, their energies agreed within 0.13 meV per atom in nine of ten, but about one magnetic run in fifty ended in another state."}, "notes": ["A learned potential took the relaxation's first steps, and DFT finished it. No distortion of lower symmetry was looked for, except any that an order of spins or orbitals brings, so the crystal may be unstable against one.", "The hull is built from a list of measured and predicted phases of these elements, in the same method. Most of those were relaxed by a learned potential and then loosely by DFT, which in a few left the potential's cell as it was.", "The energies of the metals with a U, and of O₂, F₂ and Cl₂, each have a shift that is fitted to measured formation enthalpies.", "In our tests on fluorides of Cr and Co, the method favoured the metal's higher valence by about 0.2 eV per metal atom, which bears on the energy above the hull.", "A label such as Sr1 counts that element's sites, in the structure's order.", "The formation energy is relative to fcc Sr (ferromagnetic in r²SCAN, unlike the real metal; the moments lower that metal by about 8 meV per Sr atom), Fe's fitted energy, O₂'s fitted energy and F₂'s fitted energy.", "Its gap is called direct or indirect in the zone of the magnetic cell, which is twice as large as the crystal's primitive cell and folds its bands.", "In our tests on oxides, the gap in r²SCAN with a U missed measured ones by 0.5 eV on average, and was about as often too wide as too narrow.", "r²SCAN+U can choose the wrong magnetic order, or give one to a crystal that really has none."], "structure": {"origin_choice": 2, "cell": {"a": 3.865, "c": 13.154}, "sites": [["Sr", "2c", 0.25, 0.25, 0.1045], ["Sr", "2c", 0.25, 0.25, 0.3771], ["Fe", "2c", 0.25, 0.25, 0.7719], ["O", "2c", 0.25, 0.25, 0.9174], ["O", "4f", 0.75, 0.25, 0.2544], ["F", "2c", 0.25, 0.25, 0.5658]], "relaxed_in": "r²SCAN+U (U = 2.5 eV on Fe)", "before_relaxation": {"source": "a measured one from the Crystallography Open Database", "space_group": "P4/nmm", "origin_choice": 2, "cell": {"a": 3.864, "c": 13.168}, "sites": [["Sr", "2c", 0.25, 0.25, 0.105], ["Sr", "2c", 0.25, 0.25, 0.3781], ["Fe", "2c", 0.25, 0.25, 0.7722], ["O", "2c", 0.25, 0.25, 0.9188], ["O", "4f", 0.75, 0.25, 0.2539], ["F", "2c", 0.25, 0.25, 0.5674]]}}, "values": {"formation_energy_eV_per_atom": -2.912, "energy_above_hull_meV_per_atom": 3, "band_gap_eV": 2.79, "gap_is_direct": false, "least_direct_gap_eV": 2.83, "density_g_per_cm3": 5.04, "volume_Å3_per_atom": 14.03, "magnetic_order": "antiferromagnetic", "kind_of_order_is_decided_in_this_method": true, "net_moment_μB_per_formula_unit": 0.0, "dimensions_of_bonding": 3, "is_polar": false, "nearest_neighbours_Å": {"Fe–O": 1.91, "Sr–O": 2.46, "Sr–F": 2.48}, "neighbours": {"Sr1": "9 O (1 at 2.46, 4 at 2.75 and 4 at 2.76 Å)", "Sr2": "5 F (1 at 2.48 and 4 at 2.83 Å) and 4 O at 2.52 Å", "Fe": "5 O (1 at 1.91 and 4 at 1.96 Å) and 1 F at 2.71 Å [FeO₅ square pyramid]", "O1": "1 Fe at 1.91 Å and 5 Sr (1 at 2.46 and 4 at 2.75 Å)", "O2": "2 Fe at 1.96 Å (160° apart) and 4 Sr (2 at 2.52 and 2 at 2.76 Å)", "F": "5 Sr (1 at 2.48 and 4 at 2.83 Å) and 1 Fe at 2.71 Å"}, "shortest_distances_of_other_pairs_Å": {"Sr–Fe": 3.18, "Sr–Sr": 3.59, "Fe–Fe": 3.86}, "lowest_mixture_of_other_formulas": [{"formula": "Sr3Fe2O6", "space_group": "I4/mmm", "share_of_atoms": 0.786, "formation_energy_eV_per_atom": -2.55, "structure_is_from": "the Materials Project"}, {"formula": "SrF2", "space_group": "Fm-3m", "share_of_atoms": 0.214, "formation_energy_eV_per_atom": -4.254, "structure_is_from": "the Materials Project"}], "energy_above_that_mixture_meV_per_atom": 3}, "measured": ["Measured at an unlisted temperature: a = 3.864 Å and c = 13.168 Å (Tsujimoto et al., Crystal Growth & Design, 2014; COD 4511818). The relaxed volume is 0.1% smaller. In the measured cell, the relaxed fractional coordinates put every atom within 0.03 Å of its measured place.", "Measured: volume 14.05 Å³/atom (293 K, diffraction).", "Measured: volume 13.95 Å³/atom (diffraction)."], "notes_on_the_results": {"notes": ["Through its 9 O, Sr1 shares faces with 5 Sr and 4 Fe, edges with 4 Sr, and corners with 8 Sr and 1 Fe. Through its 4 O and 5 F, Sr2 shares faces with 5 Sr and 4 Fe, edges with 4 Sr, and corners with 8 Sr and 1 Fe. Through its 5 O and 1 F, Fe shares faces with 8 Sr, and corners with 2 Sr and 4 Fe (Fe–O–Fe 160°).", "Another structure of this formula, one from the Materials Project in space group I4mm, lies 9 meV per atom above the crystal.", "The relaxed crystal is itself among the listed phases, one from the Materials Project, and the Materials Project or the COD lists a sample in its space group.", "Occupations of the d shells' natural orbitals, out of 1 for each spin, with U = 2.5 eV on Fe: Fe, majority 1.00 × 3, 0.99, 0.98 and minority 0.29, 0.23, 0.15 × 2, 0.11."]}, "run_times": {"relaxation_and_ground_state": ["r²SCAN+U single point, 6 runs (14 atoms, spin-polarised): from 12 s (50 k-points) to 25 s (256 k-points) on 4 vCPUs (AMD EPYC), summing to 96 s.", "r²SCAN+U single point, 5 runs (28 atoms, spin-polarised): from 6 s (64 k-points, light settings) to 15 s (100 k-points) on 16 vCPUs (AMD EPYC), summing to 53 s.", "r²SCAN+U relaxation, 2 runs (spin-polarised): 11 s (14 atoms, 128 k-points, 5 steps) and 18 s (28 atoms, 32 k-points, 7 steps) on 16 vCPUs (AMD EPYC).", "r²SCAN+U single point (14 atoms, 128 k-points, light settings): 12 s on 4 vCPUs (AMD EPYC).", "r²SCAN+U single point with band energies, 2 runs (28 atoms, 100 k-points, spin-polarised): 19 s (bands at 16 k-points) and 22 s (bands at 39 k-points) on 16 vCPUs (AMD EPYC).", "Together these used 40 vCPU-minutes."]}}